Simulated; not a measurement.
{"material": "amorphous La₀.₈Ta₀.₂O₁.₇ on InGaAs₂", "family": "amorphous insulators on silicon, germanium and other cubic channels", "design": {"channel": "InGaAs2", "host": "La", "guest": "Ta", "share": 0.2, "nitrogen": 0}, "what": "one periodic stack of amorphous La₀.₈Ta₀.₂O₁.₇ and InGaAs₂(001), with two interfaces", "formula": "Ga24In24La37Ta9As40O90", "method": "A stack is periodic, with two abrupt interfaces on InGaAs₂(001), and has no native oxide, interlayer, hydrogen or fixed charge. Both of the channel's faces end in Ga and In. The insulator has just enough extra anions to take the electrons of the faces' cut bonds. The channel is an unstrained, ordered cell of eight atoms, and not a random alloy. The insulator was melted and quenched between the faces by the learned potential PET-MAD, with every mass set to 25 u, under restraints that keep the channel whole, its back bonds free of anions, the anions apart and the film unpolarised. Then r²SCAN relaxed it for up to about eight steps at one k-point, with the channel's inner planes held, and lined up the two sides by the potentials at their atoms. The insulator's edges are medians over 6 cells of the glass alone, which PET-MAD quenched and r²SCAN relaxed. They are from PBE0 with 1/ε∞ of exact exchange, in one snapshot of PET-MAD's zero-point and 300 K vibrations. The channel's edges are HSE06's at r²SCAN's lattice, with the valence edge raised as spin–orbit coupling raises r²SCAN's. The code is our DFT code, but for the channel's lattice and spin–orbit shift and the glass's ε∞, which are VASP's.", "check_against_measurements": {"summary": "This method failed its check, against internal photoemission from one group on 12 channels and photoemission from seven groups on silicon. Between channels, a change in the insulator's conduction edge over the channel's valence edge was 0.68 eV off (root mean square), where 0.5 was allowed and predicting no change gives 0.70. A change of insulator was 0.69 eV off for electrons, against 0.64, and 0.87 for holes, against 0.92. Without silica, both were about twice as far off as predicting no change. Against internal photoemission, the conduction edges of insulators other than silica lay 0.5 eV too low on silicon, on average, and 0.5 eV too high on germanium. Barriers for holes were 0.7 eV too high on average, and Al₂O₃'s and HfO₂'s on silicon 0.9 to 2.3 eV too high. Nine of the alloy channels weren't compared, SiGe among them. The channel's gap, which the barrier for electrons subtracts, is unchecked, as are the density, the permittivity and the bonds.", "properties": {}}, "caveats": ["The potential feels no long-range field, and it sets where the ions near the interface end up, and so the interface's dipole. Melting eight pairs again in r²SCAN moved their mean barriers by up to 0.7 eV, and the standard errors leave that out.", "A stack has a gap if r²SCAN gives it over 0.3 eV at its one k-point. The others are averaged in, and the mean is unsound if they are the majority.", "By our own rule, a cell is partly crystallised if its cations' strongest Bragg peak is over half a perfect crystal's. Glassy ones have 0.15 to 0.4 of it, and some lie between.", "The hybrid's gaps of these glasses can miss those of real films by about 2 eV either way. Silica's is 9.9 eV against a measured 8.9 (Afanas'ev and Stesmans, 2000)."], "this_stack": {"electron_barrier_ev": 3.388, "hole_barrier_ev": 1.577, "r2scan_gap_at_one_k_point_ev": 1.523}, "mean_of_all_stacks": {"electron_barrier_ev": 2.931, "hole_barrier_ev": 2.033, "percent_with_a_gap": 100.0}, "partly_crystallised": false, "strongest_bragg_peak_of_the_cations": 0.16, "mean_atom_of_the_channel_faces": {"bonds_to_insulator_anions": 1.938, "bonds_to_insulator_cations": 0.0, "bonds_along_the_face": 0.0, "share_with_under_four_bonds": 0.125}, "largest_force_left_ev_angstrom": 0.08, "quench_ps": 13.8, "structure_from_learned_potential": {"lattice_angstrom": [[11.782, 0.0, 0.0], [0.0, 11.782, 0.0], [0.0, 0.0, 33.55]], "sites_fractional": [["Ga", 0.0025, 0.0134, 0.4369], ["In", 0.2133, 0.2288, 0.4349], ["Ga", 0.988, 0.5009, 0.4491], ["In", 0.2993, 0.774, 0.4389], ["Ga", 0.4816, 0.004, 0.4374], ["In", 0.7825, 0.2884, 0.4409], ["Ga", 0.4929, 0.4965, 0.4223], ["In", 0.7677, 0.7956, 0.451], ["As", 0.1018, 0.3839, 0.3977], ["As", 0.378, 0.1333, 0.3931], ["As", 0.1198, 0.8671, 0.3989], ["As", 0.3866, 0.6358, 0.3877], ["As", 0.6258, 0.3706, 0.3923], ["As", 0.8835, 0.136, 0.3955], ["As", 0.6164, 0.8806, 0.3987], ["As", 0.8799, 0.6378, 0.4049], ["Ga", 0.0014, 0.2543, 0.3505], ["In", 0.2479, 0.9974, 0.3515], ["Ga", 0.0002, 0.7479, 0.3538], ["In", 0.2431, 0.495, 0.3506], ["Ga", 0.4988, 0.2475, 0.3492], ["In", 0.7491, 0.0019, 0.352], ["Ga", 0.5112, 0.7598, 0.3488], ["In", 0.7587, 0.5118, 0.3522], ["As", 0.1151, 0.125, 0.3073], ["As", 0.385, 0.375, 0.3073], ["As", 0.1151, 0.625, 0.3073], ["As", 0.385, 0.875, 0.3073], ["As", 0.6151, 0.125, 0.3073], ["As", 0.885, 0.375, 0.3073], ["As", 0.6151, 0.625, 0.3073], ["As", 0.885, 0.875, 0.3073], ["Ga", 0.0, 0.0, 0.2634], ["In", 0.25, 0.25, 0.2634], ["Ga", 0.0, 0.5, 0.2634], ["In", 0.25, 0.75, 0.2634], ["Ga", 0.5, 0.0, 0.2634], ["In", 0.75, 0.25, 0.2634], ["Ga", 0.5, 0.5, 0.2634], ["In", 0.75, 0.75, 0.2634], ["As", 0.1151, 0.375, 0.2195], ["As", 0.385, 0.125, 0.2195], ["As", 0.1151, 0.875, 0.2195], ["As", 0.385, 0.625, 0.2195], ["As", 0.6151, 0.375, 0.2195], ["As", 0.885, 0.125, 0.2195], ["As", 0.6151, 0.875, 0.2195], ["As", 0.885, 0.625, 0.2195], ["Ga", 0.0, 0.25, 0.1756], ["In", 0.25, 0.0, 0.1756], ["Ga", 0.0, 0.75, 0.1756], ["In", 0.25, 0.5, 0.1756], ["Ga", 0.5, 0.25, 0.1756], ["In", 0.75, 0.0, 0.1756], ["Ga", 0.5, 0.75, 0.1756], ["In", 0.75, 0.5, 0.1756], ["As", 0.1151, 0.125, 0.1317], ["As", 0.385, 0.375, 0.1317], ["As", 0.1151, 0.625, 0.1317], ["As", 0.385, 0.875, 0.1317], ["As", 0.6151, 0.125, 0.1317], ["As", 0.885, 0.375, 0.1317], ["As", 0.6151, 0.625, 0.1317], ["As", 0.885, 0.875, 0.1317], ["Ga", 0.0027, 0.9967, 0.0873], ["In", 0.2537, 0.2469, 0.0894], ["Ga", 0.0007, 0.5025, 0.0857], ["In", 0.2467, 0.7509, 0.086], ["Ga", 0.5019, 0.9983, 0.0904], ["In", 0.7534, 0.2489, 0.0872], ["Ga", 0.501, 0.4997, 0.0901], ["In", 0.7633, 0.7366, 0.0871], ["As", 0.1316, 0.3812, 0.0452], ["As", 0.3875, 0.1169, 0.0467], ["As", 0.1098, 0.872, 0.039], ["As", 0.3853, 0.6135, 0.044], ["As", 0.6223, 0.3875, 0.0458], ["As", 0.8954, 0.1293, 0.0412], ["As", 0.6227, 0.8736, 0.0481], ["As", 0.8895, 0.6197, 0.034], ["Ga", 0.0392, 0.2474, 0.0014], ["In", 0.2309, 0.0267, 0.0023], ["Ga", 0.9816, 0.7685, 0.9864], ["In", 0.2883, 0.461, 0.9957], ["Ga", 0.4988, 0.257, 0.0113], ["In", 0.7883, 0.9605, 0.0085], ["Ga", 0.5228, 0.7311, 0.0096], ["In", 0.7267, 0.5147, 0.9913], ["O", 0.9452, 0.2483, 0.5912], ["O", 0.4309, 0.1763, 0.56], ["O", 0.2605, 0.8084, 0.8807], ["O", 0.4846, 0.4125, 0.9007], ["O", 0.2718, 0.8338, 0.6956], ["O", 0.3242, 0.6936, 0.4935], ["La", 0.0751, 0.3716, 0.7169], ["O", 0.1018, 0.3963, 0.889], ["O", 0.1649, 0.2022, 0.8385], ["O", 0.9677, 0.1016, 0.917], ["O", 0.8705, 0.8634, 0.9695], ["Ta", 0.903, 0.573, 0.8092], ["O", 0.7465, 0.4962, 0.5622], ["O", 0.5809, 0.8312, 0.7066], ["O", 0.5376, 0.083, 0.4797], ["O", 0.2581, 0.022, 0.6444], ["O", 0.8724, 0.6511, 0.6182], ["O", 0.3561, 0.6111, 0.7226], ["O", 0.6766, 0.8242, 0.5046], ["La", 0.3938, 0.4218, 0.7081], ["O", 0.9469, 0.4639, 0.6593], ["La", 0.1884, 0.8754, 0.5955], ["O", 0.0864, 0.9716, 0.8629], ["O", 0.6575, 0.6366, 0.8892], ["O", 0.9088, 0.7024, 0.5254], ["O", 0.7695, 0.128, 0.6906], ["O", 0.6158, 0.6469, 0.9737], ["O", 0.3354, 0.9272, 0.5532], ["O", 0.2483, 0.9626, 0.9461], ["Ta", 0.9657, 0.6247, 0.6659], ["La", 0.2664, 0.7665, 0.9449], ["O", 0.0957, 0.583, 0.7029], ["La", 0.8381, 0.2862, 0.6492], ["O", 0.2154, 0.5321, 0.9458], ["La", 0.6966, 0.141, 0.8369], ["La", 0.2765, 0.3258, 0.6007], ["O", 0.7874, 0.4541, 0.8099], ["La", 0.2636, 0.6441, 0.6613], ["O", 0.3775, 0.914, 0.4645], ["O", 0.8915, 0.7183, 0.7018], ["La", 0.2735, 0.5057, 0.5082], ["La", 0.0996, 0.0658, 0.7938], ["O", 0.836, 0.3318, 0.719], ["O", 0.0121, 0.0142, 0.6124], ["La", 0.9048, 0.8282, 0.7588], ["O", 0.5766, 0.3064, 0.8183], ["La", 0.7169, 0.0337, 0.5097], ["O", 0.8892, 0.3985, 0.473], ["La", 0.707, 0.8086, 0.8442], ["O", 0.1573, 0.1818, 0.5627], ["La", 0.6807, 0.4374, 0.8715], ["O", 0.8981, 0.9217, 0.4661], ["La", 0.8208, 0.3297, 0.5411], ["O", 0.084, 0.6912, 0.6328], ["O", 0.5823, 0.2048, 0.9687], ["O", 0.5344, 0.0533, 0.8088], ["La", 0.049, 0.7937, 0.498], ["O", 0.4556, 0.7917, 0.9652], ["O", 0.3452, 0.7696, 0.6171], ["O", 0.5212, 0.0636, 0.6436], ["O", 0.1501, 0.1664, 0.9768], ["O", 0.4592, 0.2759, 0.6316], ["O", 0.7413, 0.9181, 0.784], ["La", 0.5365, 0.4829, 0.5975], ["O", 0.7461, 0.1693, 0.7693], ["La", 0.0017, 0.4951, 0.9319], ["O", 0.1227, 0.8828, 0.7577], ["La", 0.268, 0.0718, 0.5159], ["La", 0.4031, 0.872, 0.8379], ["O", 0.1347, 0.7286, 0.5517], ["O", 0.0863, 0.5673, 0.4838], ["O", 0.7917, 0.6807, 0.7925], ["La", 0.2856, 0.4788, 0.8833], ["O", 0.2984, 0.2644, 0.4878], ["O", 0.2084, 0.0784, 0.728], ["La", 0.1784, 0.1134, 0.9061], ["O", 0.9884, 0.2, 0.6845], ["O", 0.0097, 0.4758, 0.7835], ["O", 0.6673, 0.2725, 0.5949], ["O", 0.9141, 0.0974, 0.8305], ["La", 0.0245, 0.5857, 0.5704], ["O", 0.1238, 0.0893, 0.4597], ["La", 0.3585, 0.1522, 0.6838], ["Ta", 0.0148, 0.1082, 0.5675], ["Ta", 0.2805, 0.9135, 0.7456], ["O", 0.0908, 0.9764, 0.5377], ["O", 0.9031, 0.8449, 0.8604], ["O", 0.4687, 0.2456, 0.7398], ["Ta", 0.8715, 0.1702, 0.7329], ["O", 0.7617, 0.0139, 0.885], ["O", 0.9995, 0.2327, 0.7667], ["La", 0.4063, 0.194, 0.8016], ["O", 0.2117, 0.5965, 0.8395], ["La", 0.5293, 0.689, 0.7491], ["O", 0.0541, 0.7113, 0.942], ["O", 0.2341, 0.313, 0.6713], ["La", 0.4467, 0.8849, 0.6584], ["O", 0.5534, 0.6688, 0.571], ["O", 0.5697, 0.5006, 0.7293], ["O", 0.625, 0.2371, 0.8961], ["La", 0.4567, 0.7979, 0.5305], ["O", 0.3773, 0.1902, 0.8964], ["O", 0.957, 0.3271, 0.9653], ["La", 0.0794, 0.0267, 0.6801], ["O", 0.3836, 0.4996, 0.639], ["O", 0.6299, 0.0463, 0.569], ["O", 0.41, 0.6393, 0.9064], ["La", 0.0004, 0.3161, 0.8348], ["La", 0.7472, 0.6909, 0.5638], ["O", 0.1779, 0.4675, 0.5677], ["O", 0.2993, 0.0077, 0.7978], ["O", 0.7661, 0.437, 0.9383], ["La", 0.4921, 0.2819, 0.5009], ["La", 0.6216, 0.0055, 0.741], ["O", 0.9333, 0.5716, 0.8638], ["Ta", 0.4888, 0.2686, 0.9235], ["O", 0.4188, 0.4157, 0.5522], ["O", 0.4002, 0.3323, 0.974], ["O", 0.7008, 0.2472, 0.4948], ["Ta", 0.5468, 0.1608, 0.5992], ["O", 0.3402, 0.7898, 0.7756], ["O", 0.5437, 0.759, 0.8119], ["O", 0.9445, 0.0217, 0.7368], ["O", 0.8339, 0.2952, 0.8738], ["O", 0.0157, 0.6981, 0.798], ["La", 0.1949, 0.6073, 0.7704], ["La", 0.0809, 0.754, 0.863], ["Ta", 0.9224, 0.0039, 0.8749], ["O", 0.4197, 0.9898, 0.7234], ["O", 0.891, 0.118, 0.5308], ["O", 0.448, 0.4592, 0.4705], ["La", 0.6684, 0.3647, 0.7597], ["La", 0.8043, 0.2282, 0.9363], ["O", 0.55, 0.84, 0.892], ["Ta", 0.5439, 0.7054, 0.9208], ["O", 0.2414, 0.4184, 0.7538]]}, "structure_after_r2scan": {"lattice_angstrom": [[11.782, 0.0, 0.0], [0.0, 11.782, 0.0], [0.0, 0.0, 33.55]], "sites_fractional": [["Ga", 0.9899, 0.015, 0.433], ["In", 0.2073, 0.2217, 0.4334], ["Ga", 0.9762, 0.4947, 0.4487], ["In", 0.2946, 0.7628, 0.4413], ["Ga", 0.4694, 0.9922, 0.4382], ["In", 0.7738, 0.2839, 0.4408], ["Ga", 0.4904, 0.4907, 0.4199], ["In", 0.7738, 0.776, 0.4595], ["As", 0.0971, 0.3799, 0.3973], ["As", 0.3754, 0.1292, 0.3928], ["As", 0.1155, 0.8625, 0.3988], ["As", 0.3846, 0.635, 0.3873], ["As", 0.6251, 0.3673, 0.3898], ["As", 0.8745, 0.138, 0.3927], ["As", 0.6145, 0.8684, 0.4025], ["As", 0.8765, 0.6353, 0.4037], ["Ga", 0.9994, 0.2527, 0.3499], ["In", 0.2446, 0.9931, 0.3522], ["Ga", 0.9978, 0.7452, 0.354], ["In", 0.2409, 0.4929, 0.3515], ["Ga", 0.4956, 0.2443, 0.3492], ["In", 0.7405, 0.9933, 0.3538], ["Ga", 0.5117, 0.7606, 0.3499], ["In", 0.7584, 0.5107, 0.352], ["As", 0.1151, 0.125, 0.3073], ["As", 0.385, 0.375, 0.3073], ["As", 0.1151, 0.625, 0.3073], ["As", 0.385, 0.875, 0.3073], ["As", 0.6151, 0.125, 0.3073], ["As", 0.885, 0.375, 0.3073], ["As", 0.6151, 0.625, 0.3073], ["As", 0.885, 0.875, 0.3073], ["Ga", 0.0, 0.0, 0.2634], ["In", 0.25, 0.25, 0.2634], ["Ga", 0.0, 0.5, 0.2634], ["In", 0.25, 0.75, 0.2634], ["Ga", 0.5, 0.0, 0.2634], ["In", 0.75, 0.25, 0.2634], ["Ga", 0.5, 0.5, 0.2634], ["In", 0.75, 0.75, 0.2634], ["As", 0.1151, 0.375, 0.2195], ["As", 0.385, 0.125, 0.2195], ["As", 0.1151, 0.875, 0.2195], ["As", 0.385, 0.625, 0.2195], ["As", 0.6151, 0.375, 0.2195], ["As", 0.885, 0.125, 0.2195], ["As", 0.6151, 0.875, 0.2195], ["As", 0.885, 0.625, 0.2195], ["Ga", 0.0, 0.25, 0.1756], ["In", 0.25, 0.0, 0.1756], ["Ga", 0.0, 0.75, 0.1756], ["In", 0.25, 0.5, 0.1756], ["Ga", 0.5, 0.25, 0.1756], ["In", 0.75, 0.0, 0.1756], ["Ga", 0.5, 0.75, 0.1756], ["In", 0.75, 0.5, 0.1756], ["As", 0.1151, 0.125, 0.1317], ["As", 0.385, 0.375, 0.1317], ["As", 0.1151, 0.625, 0.1317], ["As", 0.385, 0.875, 0.1317], ["As", 0.6151, 0.125, 0.1317], ["As", 0.885, 0.375, 0.1317], ["As", 0.6151, 0.625, 0.1317], ["As", 0.885, 0.875, 0.1317], ["Ga", 0.0035, 0.994, 0.0868], ["In", 0.254, 0.2469, 0.0888], ["Ga", 0.0011, 0.5017, 0.0854], ["In", 0.2467, 0.7503, 0.0854], ["Ga", 0.501, 0.9989, 0.0899], ["In", 0.7536, 0.2488, 0.0867], ["Ga", 0.4995, 0.5003, 0.0897], ["In", 0.759, 0.7411, 0.0868], ["As", 0.1306, 0.3807, 0.045], ["As", 0.3865, 0.1159, 0.046], ["As", 0.1078, 0.8686, 0.0386], ["As", 0.3816, 0.6116, 0.0435], ["As", 0.6211, 0.388, 0.0463], ["As", 0.8956, 0.1264, 0.042], ["As", 0.6171, 0.8747, 0.0468], ["As", 0.8858, 0.6205, 0.0362], ["Ga", 0.0397, 0.2425, 0.0016], ["In", 0.2309, 0.0227, 0.001], ["Ga", 0.9734, 0.7596, 0.9859], ["In", 0.2833, 0.46, 0.9935], ["Ga", 0.4986, 0.2575, 0.0114], ["In", 0.7839, 0.9617, 0.008], ["Ga", 0.5149, 0.7329, 0.0082], ["In", 0.7204, 0.523, 0.9929], ["O", 0.9174, 0.2404, 0.5931], ["O", 0.4086, 0.1693, 0.5602], ["O", 0.2263, 0.7984, 0.8808], ["O", 0.4779, 0.4192, 0.9021], ["O", 0.2588, 0.8154, 0.6897], ["O", 0.3155, 0.6755, 0.4941], ["La", 0.0522, 0.3531, 0.715], ["O", 0.1043, 0.3877, 0.8841], ["O", 0.1603, 0.1756, 0.8343], ["O", 0.9708, 0.0994, 0.9187], ["O", 0.8671, 0.8609, 0.9709], ["Ta", 0.8808, 0.553, 0.8057], ["O", 0.6974, 0.4812, 0.5521], ["O", 0.564, 0.8101, 0.7025], ["O", 0.522, 0.0775, 0.4793], ["O", 0.223, 0.0141, 0.6433], ["O", 0.8625, 0.6066, 0.6064], ["O", 0.3338, 0.5928, 0.7172], ["O", 0.6611, 0.8171, 0.5063], ["La", 0.3688, 0.403, 0.706], ["O", 0.9119, 0.4375, 0.6614], ["La", 0.1627, 0.8732, 0.596], ["O", 0.061, 0.9586, 0.8628], ["O", 0.6496, 0.6355, 0.8904], ["O", 0.8808, 0.7075, 0.5082], ["O", 0.7395, 0.1002, 0.6955], ["O", 0.6099, 0.6523, 0.9732], ["O", 0.3079, 0.9266, 0.5534], ["O", 0.2411, 0.9557, 0.9454], ["Ta", 0.9469, 0.5958, 0.6581], ["La", 0.2512, 0.756, 0.9433], ["O", 0.074, 0.5627, 0.6963], ["La", 0.8063, 0.2617, 0.6523], ["O", 0.218, 0.5324, 0.9434], ["La", 0.6519, 0.1137, 0.8408], ["La", 0.2596, 0.3195, 0.6006], ["O", 0.7675, 0.4314, 0.8112], ["La", 0.2433, 0.6292, 0.6556], ["O", 0.3569, 0.9115, 0.4642], ["O", 0.8705, 0.7003, 0.689], ["La", 0.2645, 0.4808, 0.5037], ["La", 0.0733, 0.0371, 0.7936], ["O", 0.8004, 0.307, 0.7225], ["O", 0.9846, 0.0057, 0.6122], ["La", 0.8811, 0.799, 0.7488], ["O", 0.536, 0.2618, 0.8181], ["La", 0.6995, 0.022, 0.5084], ["O", 0.8773, 0.3938, 0.4727], ["La", 0.6892, 0.7794, 0.8363], ["O", 0.1331, 0.1804, 0.5632], ["La", 0.687, 0.4414, 0.8765], ["O", 0.8842, 0.9285, 0.4632], ["La", 0.7966, 0.3193, 0.5426], ["O", 0.0659, 0.6651, 0.6254], ["O", 0.5811, 0.2086, 0.9683], ["O", 0.5075, 0.0139, 0.8099], ["La", 0.0375, 0.8165, 0.4949], ["O", 0.4462, 0.7919, 0.9639], ["O", 0.3293, 0.7575, 0.6082], ["O", 0.4946, 0.0455, 0.6403], ["O", 0.1517, 0.1644, 0.977], ["O", 0.44, 0.2636, 0.6333], ["O", 0.7207, 0.8836, 0.7777], ["La", 0.5252, 0.4673, 0.5972], ["O", 0.7219, 0.1434, 0.7746], ["La", 0.9809, 0.4716, 0.9256], ["O", 0.0995, 0.8565, 0.7479], ["La", 0.2477, 0.0719, 0.5169], ["La", 0.3776, 0.8322, 0.8355], ["O", 0.1095, 0.7379, 0.5473], ["O", 0.0759, 0.5489, 0.4848], ["O", 0.7686, 0.6508, 0.7836], ["La", 0.2805, 0.482, 0.8791], ["O", 0.2834, 0.2638, 0.4871], ["O", 0.1896, 0.0588, 0.7285], ["La", 0.1712, 0.1001, 0.9038], ["O", 0.9571, 0.1792, 0.687], ["O", 0.9903, 0.4594, 0.7812], ["O", 0.6448, 0.2689, 0.5963], ["O", 0.8886, 0.0926, 0.8343], ["La", 0.0185, 0.5787, 0.559], ["O", 0.1118, 0.0857, 0.4574], ["La", 0.3344, 0.1326, 0.6818], ["Ta", 0.9912, 0.1056, 0.5689], ["Ta", 0.2594, 0.8916, 0.7417], ["O", 0.0699, 0.9769, 0.5375], ["O", 0.866, 0.8462, 0.867], ["O", 0.4449, 0.2239, 0.738], ["Ta", 0.8451, 0.1509, 0.7373], ["O", 0.7544, 0.0457, 0.8994], ["O", 0.9785, 0.2115, 0.7674], ["La", 0.3718, 0.1591, 0.7977], ["O", 0.1993, 0.5962, 0.835], ["La", 0.507, 0.6657, 0.7457], ["O", 0.0402, 0.7007, 0.9413], ["O", 0.208, 0.2967, 0.6697], ["La", 0.4347, 0.8624, 0.6561], ["O", 0.5466, 0.6652, 0.5793], ["O", 0.542, 0.4767, 0.7314], ["O", 0.6255, 0.25, 0.8958], ["La", 0.4198, 0.7775, 0.5417], ["O", 0.3726, 0.1917, 0.899], ["O", 0.9505, 0.3223, 0.9685], ["La", 0.052, 0.0107, 0.6815], ["O", 0.3609, 0.4831, 0.6363], ["O", 0.6158, 0.0503, 0.5675], ["O", 0.4026, 0.6533, 0.9004], ["La", 0.9946, 0.2995, 0.8337], ["La", 0.7285, 0.6716, 0.5584], ["O", 0.1689, 0.463, 0.5648], ["O", 0.2696, 0.9696, 0.7965], ["O", 0.7646, 0.4454, 0.9417], ["La", 0.4844, 0.272, 0.5008], ["La", 0.6014, 0.9874, 0.7385], ["O", 0.9026, 0.5664, 0.8612], ["Ta", 0.4849, 0.2743, 0.9236], ["O", 0.4087, 0.4072, 0.5497], ["O", 0.4005, 0.3342, 0.9752], ["O", 0.6881, 0.2378, 0.4925], ["Ta", 0.524, 0.152, 0.599], ["O", 0.3199, 0.765, 0.7703], ["O", 0.52, 0.717, 0.8112], ["O", 0.919, 0.0009, 0.7398], ["O", 0.8606, 0.324, 0.8848], ["O", 0.9867, 0.687, 0.7965], ["La", 0.1726, 0.596, 0.7662], ["La", 0.0458, 0.7451, 0.8629], ["Ta", 0.9025, 0.0029, 0.8794], ["O", 0.3994, 0.9699, 0.7212], ["O", 0.8712, 0.1132, 0.5308], ["O", 0.4385, 0.4402, 0.4653], ["La", 0.6335, 0.3372, 0.7633], ["La", 0.7975, 0.2194, 0.9378], ["O", 0.547, 0.8411, 0.8869], ["Ta", 0.5354, 0.7136, 0.919], ["O", 0.2164, 0.4056, 0.7515]]}, "definitions": "The barrier for holes is the channel's valence edge less the insulator's, and that for electrons is the insulator's conduction edge less the channel's. By our own rule, the glass's valence edge passes over one filled level for every 20 anions, which in oxides usually puts it 0.2 to 0.7 eV under the highest, and with nitrogen can put it further. Its conduction edge passes over up to as many empty levels that are spread over fewer than ten atoms.", "run_times": ["r²SCAN and HSE06 on the channel's crystal in our DFT code (8 atoms): 279 s on 16 vCPUs (AMD EPYC).", "melt, quench and vibrations of the glass with PET-MAD, 6 runs (92 atoms): 777 to 932 s each on 4 vCPUs (Intel Xeon).", "r²SCAN relaxation of the glass in our DFT code, 6 runs (92 atoms): 192 to 1,017 s each on 16 vCPUs (AMD EPYC, Intel Xeon).", "levels of the glass in our DFT code, once with HSE06 and twice with dielectric-dependent PBE0, 6 runs (92 atoms): 218 to 322 s each on 16 vCPUs (AMD EPYC).", "melt and quench of the insulator on the channel with PET-MAD, 10 runs (224 atoms): 436 to 1,439 s each on 16 vCPUs (AMD EPYC, Intel Xeon).", "r²SCAN relaxation of the stack in our DFT code, 10 runs (224 atoms): 288 to 660 s each on 16 vCPUs (AMD EPYC, Intel Xeon)."]}